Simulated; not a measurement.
{"formula": "Sc(IO3)3", "space_group": "R-3", "property": "Seebeck coefficient against doping and temperature", "of": {"carriers": "electrons"}, "method": {"name": "Boltzmann equation at a constant relaxation time, on r²SCAN's bands with spin–orbit coupling and without rVV10", "program": "The DFT code and BoltzTraP2 26.3.1", "known_error": "In our only tests with gaps over 1 eV in r²SCAN, on three oxides and TiCoSb, whose gaps reach 2.2 eV, it fell short of all 14 measured coefficients, typically by a third."}, "notes": ["BoltzTraP2 interpolated the bands from 139 k-points that symmetry leaves distinct, and misses further points near the edges by about 1 meV.", "Each mass is that of one parabolic band with as many electrons and the same conductivity or Seebeck coefficient.", "The values without an axis are for grains of all orientations side by side.", "While one sign of carrier conducts, the coefficient depends on how the relaxation time changes with energy, and not on its length. The second set of values has scattering in proportion to the density of states, which in doped crystals missed measurements by more, nearly always falling short, and sometimes had the wrong sign.", "The highest power factor is sought among the dopings of 10¹⁷ to 10²¹ per cm³ that give the coefficient the carriers' own sign, and leave the Fermi level within 0.5 eV of the gap.", "Doping only moves the Fermi level in the static crystal's bands, which is crude at 10²¹ per cm³. Phonon drag and polarons are left out, and whether the crystal can be so doped or so heated isn't calculated.", "The remaining notes are on the crystal's structure and ground state.", "The gap in r²SCAN+rVV10 is typically 20 to 30% too narrow, by our tests."], "values": {"net_doping_per_cm3": [1e+18, 1e+19, 1e+20, 1e+21], "seebeck_coefficient_microvolt_per_K": {"300 K": [-707, -509, -312, -120], "600 K": [-757, -559, -360, -160], "900 K": [-786, -587, -388, -188]}, "seebeck_coefficient_with_scattering_by_density_of_states_microvolt_per_K": {"300 K": [-595, -398, -212, -82], "600 K": [-712, -514, -317, -133], "900 K": [-761, -562, -364, -171]}, "seebeck_coefficient_by_axis_microvolt_per_K": {"a": {"300 K": [-670, -472, -277, -92], "600 K": [-758, -560, -362, -175], "900 K": [-812, -614, -416, -225]}, "c": {"300 K": [-716, -518, -322, -126], "600 K": [-757, -559, -360, -156], "900 K": [-779, -581, -382, -179]}}, "conductivity_over_relaxation_time_1e18_per_ohm_m_s": {"300 K": [0.011, 0.11, 1.0, 8.6], "600 K": [0.0067, 0.066, 0.66, 5.7], "900 K": [0.0047, 0.047, 0.47, 4.2]}, "conductivity_over_relaxation_time_by_axis_1e18_per_ohm_m_s": {"a": {"300 K": [0.0034, 0.034, 0.32, 2.1], "600 K": [0.0018, 0.018, 0.18, 1.5], "900 K": [0.0014, 0.014, 0.13, 1.2]}, "c": {"300 K": [0.025, 0.25, 2.5, 22], "600 K": [0.016, 0.16, 1.6, 14], "900 K": [0.011, 0.11, 1.1, 10]}}, "fermi_level_above_the_conduction_band_bottom_eV": {"300 K": [-0.14, -0.08, -0.02, 0.05], "600 K": [-0.36, -0.24, -0.12, 0.02], "900 K": [-0.58, -0.41, -0.23, -0.04]}, "conductivity_mass_in_electron_masses": {"300 K": [2.6, 2.6, 2.7, 3.3], "600 K": [4.2, 4.2, 4.3, 5.0], "900 K": [6.0, 6.0, 6.0, 6.8]}, "seebeck_mass_in_electron_masses": {"300 K": [5.2, 5.2, 5.2, 4.5], "600 K": [3.9, 3.9, 3.8, 3.3], "900 K": [3.2, 3.2, 3.2, 2.9]}, "highest_power_factor_over_relaxation_time_1e10_W_per_m_K2_s": {"300 K": 15, "600 K": 15, "900 K": 15}, "doping_at_that_power_factor_per_cm3": {"300 K": 5e+20, "600 K": 7e+20, "900 K": 9e+20}, "seebeck_coefficient_at_that_power_factor_microvolt_per_K": {"300 K": -185, "600 K": -197, "900 K": -198}, "gap_of_these_bands_eV": 4.22}, "structure": {"cell": {"a": 9.724, "c": 13.904}, "sites": [["Sc", "6c", 0, 0, 0.1752], ["I", "18f", 0.0043, 0.296, 0.5816], ["O", "18f", 0.0247, 0.7558, 0.5456], ["O", "18f", 0.0267, 0.1835, 0.2669], ["O", "18f", 0.0363, 0.195, 0.9073]], "relaxed_in": "r²SCAN+rVV10", "starting_structure": "a measured one from the Crystallography Open Database"}, "ground_state": {"method": "r²SCAN+rVV10", "program": "dft", "energy_above_hull_meV_per_atom": 0, "magnetic_order": "none"}, "notes_on_the_results": {"notes": ["The bands have a gap of 4.22 eV, against a gap of 4.28 eV without spin–orbit coupling.", "Within 0.3 eV of their bottom, the conduction bands have minima at the zone-boundary point k = (0, 0, 1.5) (one valley), at the zone-boundary point k = (0.5, 0, 0.5) (3 valleys, 0.03 eV higher), at a point near k = (0, 0, 0.5) (2 valleys, 0.16 eV higher), at a point near k = (0.13, 0.68, 0.4) (one valley, 0.18 eV higher) and further off at other points. Here k is in the reciprocal axes of the conventional cell. Valleys with a barrier of under 15 meV between them count as one."]}, "run_times": {"this_property": ["r²SCAN single point (26 atoms, 32 k-points): 13 s on 4 vCPUs (AMD EPYC).", "r²SCAN single point (26 atoms, 108 k-points): 10 s on 16 vCPUs (AMD EPYC).", "r²SCAN single point with band energies, 3 runs (26 atoms, 32 k-points): from 10 s (bands at 30 k-points) to 15 s (bands at 55 k-points) on 16 vCPUs (AMD EPYC), summing to 39 s.", "r²SCAN+SOC single point with band energies, 2 runs (26 atoms, 32 k-points): 20 s (bands at 20 k-points) and 2.5 min (bands at 159 k-points) on 16 vCPUs (Intel Xeon).", "BoltzTraP2, band interpolation and Boltzmann transport (26 atoms, 30 bands, 139 irreducible k-points): 11 s on 4 vCPUs (Intel Xeon).", "BoltzTraP2, band interpolation and search for valleys (26 atoms, 30 bands, 139 irreducible k-points): 3 s on 4 vCPUs (Intel Xeon).", "Together these used 60 vCPU-minutes."]}}